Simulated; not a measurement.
{"formula": "Mg14MnVO16", "space_group": "P4/mmm", "property": "effective masses", "method": {"name": "r²SCAN+U without spin–orbit coupling or phonons, as the bare bands' conductivity masses, averaged over each edge's carriers at 300 K", "program": "The DFT code and BoltzTraP2 26.3.1"}, "notes": ["A carrier's mass is the harmonic mean over directions.", "The distance to the next band is the least at one k-point, among the states within 0.1 eV of the edge.", "The moments are held in their order, which a real crystal may have lost at 300 K. Another order, even of nearly the same energy, can halve or double a heavy mass.", "Values are capped at 50 mₑ. A heavier mass is only rough, and the interpolation's noise can make it far too light.", "The calculated cell is nearly 32 copies of a smaller one. That folds the bands, so the next band can be the same one, brought from another wavevector.", "These masses can depend strongly on the U, and with the same U two codes differed by a quarter in one of our tests. Real carriers in such a crystal may hop as small polarons, which are left out.", "The remaining notes are on the crystal's structure and ground state.", "In our tests on oxides, the gap in r²SCAN with a U missed measured ones by 0.5 eV on average, and was about as often too wide as too narrow.", "r²SCAN+U can choose the wrong magnetic order, or give one to a crystal that really has none."], "caution": "Some of these results are doubtful; see the notes after them.", "structure": {"cell": {"a": 8.465, "c": 4.233}, "sites": [["Mg", "2e", 0, 0.5, 0.5], ["Mg", "4k", 0.2506, 0.2506, 0.5], ["Mg", "4l", 0.2521, 0, 0], ["Mg", "4n", 0.2492, 0.5, 0], ["Mn", "1b", 0, 0, 0.5], ["V", "1d", 0.5, 0.5, 0.5], ["O", "1a", 0, 0, 0], ["O", "1c", 0.5, 0.5, 0], ["O", "2f", 0, 0.5, 0], ["O", "4j", 0.25, 0.25, 0], ["O", "4m", 0.2568, 0, 0.5], ["O", "4o", 0.2462, 0.5, 0.5]], "relaxed_in": "r²SCAN+U (U = 1.7 eV on Mn and 1 eV on V)", "starting_structure": "a calculated one from the Materials Project"}, "values": {"electron_mass_mₑ": 0.37, "electron_density_of_states_mass_mₑ": 0.37, "effective_density_of_conduction_states_at_300_K_per_cm3": 5.6e+18, "distance_to_the_next_conduction_band_of_its_spin_eV": 1.05, "hole_mass_mₑ": "over 50", "hole_masses_by_direction_mₑ": {"in the ab plane": "over 50", "along c": 33}, "hole_density_of_states_mass_mₑ": 29, "effective_density_of_valence_states_at_300_K_per_cm3": 3.9e+21, "distance_to_the_next_valence_band_of_its_spin_eV": 0.0}, "ground_state": {"method": "r²SCAN+U", "program": "dft", "energy_above_hull_meV_per_atom": 20, "magnetic_order": "antiferromagnetic"}, "notes_on_the_results": {"notes": ["Holes: 260 mₑ in the ab plane and 33.2 along c, with a harmonic mean of 79. Their density-of-states mass, with all bands and valleys, is 28.9 mₑ. Two bands of one spin meet at the edge, to within 5 meV.", "The remaining notes are on the crystal's structure and ground state.", "The lowest calculated mixture of competing phases rests on the fitted energy of Mn, with which that metal's compounds are usually off by 0.1 eV for each of its atoms, and seldom by over 0.3. Alloys and other metal-rich compounds of Mn are left out in r²SCAN+U, and one of them might lower the mixture."], "on_the_method": {"known_error": "We have no test on magnets or on bands as narrow as its holes', whose masses depend strongly on the functional and the U, and whose real carriers often hop as small polarons."}}, "run_times": {"this_property": ["r²SCAN+U single point with band energies, 5 runs (64 atoms, 5×5×5 k-mesh, spin-polarised): from 33 s (bands at 18 k-points) to 6.7 min (bands at 320 k-points) on 16 vCPUs (AMD EPYC), summing to 17 min.", "BoltzTraP2, band interpolation and Boltzmann transport (64 atoms, 8 bands, 93 irreducible k-points): 3 s on 4 vCPUs (AMD EPYC).", "Together these used 4.5 vCPU-hours."]}}